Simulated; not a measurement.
{"formula": "Al0.933Mn0.067As", "space_group": "F-43m", "property": "random alloy", "of": {"alloy": "Al1-xMnxAs", "x": 0.067}, "method": {"name": "r²SCAN on a special quasirandom cell of 60 atoms, at 0 K and without the entropy of mixing", "program": "The DFT code, and icet 4.0 for the arrangement", "known_error": "We have no test on such alloys, and in our tests on eight alloys of two metals, the mixing energy missed the measured or fitted one by 17 meV per atom on average, and by 48 in Cu–Au."}, "notes": ["In our tests two codes' mixing energies differed by up to 1.3 meV per atom, which here would be 0.04 eV in the interaction parameter.", "The cell's spins were started in the ferromagnetic order that was found for MnAs. No other start was tried, so a lower state may exist, and a real alloy's spins may be disordered. The mixing energy is taken from each end member's own lowest state, which for AlAs has no moments.", "In our tests on metals, r²SCAN made strong magnets' moments 14% too large on average, and gave moments to many that have no magnetic order, which can also shift a mixing energy.", "Without a U, r²SCAN's gap in a compound with moments on an open d shell can be several times too narrow, or missing.", "The cell holds only 2 Mn atoms, so it is a rough stand-in for a random alloy.", "The distances are means over each shared site's 4 nearest atoms."], "caution": "Some of these results are doubtful; see the notes after them.", "structure": {"cell": {"a": 5.682}, "sites": [[{"Al": 0.933, "Mn": 0.067}, "4a", 0, 0, 0], ["As", "4c", 0.25, 0.25, 0.25]], "relaxed_in": "r²SCAN", "starting_structure": "one between the relaxed AlAs and MnAs, both begun in the structure of AlAs, which is a measured one from the Crystallography Open Database"}, "values": {"mixing_energy_meV_per_atom": 13.5, "interaction_parameter_eV_per_shared_site": 0.434, "formation_energy_eV_per_atom": -0.582, "net_spin_moment_μB_per_atom": 0.13, "mean_sizes_of_spin_moments_in_atomic_spheres_μB": {"Mn": 3.91}, "density_g_per_cm3": 3.76, "volume_Å3_per_atom": 22.93, "volume_above_vegards_law_percent": 0.1, "mean_nearest_neighbour_distances_Å": {"Al–As": 2.46, "Mn–As": 2.49}}, "ground_state": {"method": "r²SCAN", "program": "dft", "energy_above_hull_meV_per_atom": 32}, "notes_on_the_results": {"notes": ["The cell has no gap in r²SCAN, so HSE06 wasn't run.", "By a learned potential, MnAs would distort in this structure and gain 190 meV per atom. Its energy and volume leave that out, while the alloy's cell was free to distort, so the mixing energy may be too low, and the departure from Vegard's law may be the distortion's.", "Among measured and predicted phases the hull is of AlAs (F-43m) and MnAs (P6_3/mmc), and lies 18 meV per atom below the end members in this structure, from which the mixing energy is taken.", "The mixing energy takes the end members on the cell's own k-points, and would be 13.3 meV per atom with them on their usual meshes. In our tests on small cells of metals, the k-points left errors of up to 4 meV per atom in the mixing energy.", "The structure is the supercell's average, in AlAs's symmetry, and the atoms lie up to 0.06 Å from its sites. A learned potential took the relaxation's first steps, and DFT finished it.", "The formation energy is relative to fcc Al, antiferromagnetic δ-Mn (lower in r²SCAN than its usual form) and black As (not its usual form)."]}, "run_times": {"this_property": ["r²SCAN single point, 2 runs (2 atoms): 5 s (6×6×6 k-mesh, spin-polarised) and 5 s (9×9×9 k-mesh) on 4 vCPUs (Intel Xeon).", "r²SCAN relaxation (2 atoms, 6×6×6 k-mesh, 4 steps): 3 s on 4 vCPUs (Intel Xeon).", "r²SCAN single point with band energies, 4 runs (2 atoms, 6×6×6 k-mesh): from 3 s (bands at 12 k-points) to 4 s (bands at 11 k-points) on 4 vCPUs (Intel Xeon), summing to 15 s.", "The learned potential PET-OMat, first guess at the structure, which DFT may not use (2 atoms): 11 s on 4 vCPUs (AMD EPYC).", "r²SCAN single point, 11 runs: from 5 s (2 atoms, 6×6×6 k-mesh, spin-polarised) to 44 s (2 atoms, 2,400 k-points, spin-polarised) on 4 vCPUs (AMD EPYC), summing to 2.7 min.", "r²SCAN single point, 2 runs (spin-polarised): 12 s (8 atoms, 675 k-points) and 5.3 min (60 atoms, 80 k-points) on 16 vCPUs (AMD EPYC).", "r²SCAN relaxation, 5 runs (spin-polarised): from 7 s (2 atoms, 9×9×9 k-mesh, 2 steps) to 21 s (2 atoms, 17×17×17 k-mesh, 4 steps) on 4 vCPUs (AMD EPYC), summing to 64 s.", "r²SCAN relaxation, 5 runs (spin-polarised): from 9 s (4 atoms, 500 k-points, 7 steps) to 4.0 min (60 atoms, 36 k-points, 4 steps) on 16 vCPUs (AMD EPYC), summing to 5.0 min.", "r²SCAN single point with band energies, 2 runs (2 atoms, 17×17×17 k-mesh, spin-polarised): 13 s (bands at 17 k-points) and 17 s (bands at 145 k-points) on 4 vCPUs (AMD EPYC).", "The learned potential PET-OMat, relaxations of the shaken end members, with the choice of their supercell (60 atoms): 3.9 min on 4 vCPUs (AMD EPYC).", "icet and the learned potential PET-OMat, search for a special quasirandom structure, and its relaxation to start DFT from (60 atoms): 48 s on 4 vCPUs (AMD EPYC).", "Together these used 3.4 vCPU-hours.", "Its runs, timed or not, include those on its pure end members."]}}